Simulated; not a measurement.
{"series": "The ions of Si(NH2)₄₋ₙ(NMe2)ₙ, in the gas", "what_changes": "the number of NH2 ligands that NMe2 replaces, n", "about": "These values are gathered from the members' own records, and the series may have further members that aren't given here. A pair of members is compared in the methods that have both. The methods disagree on it if two put it in opposite orders, each by more than any stated margin, and it's otherwise too close to tell if one is within that margin. Signs are counted likewise. A percentage is null where the mean size is within the margin. Agreement between methods doesn't show that they're right.", "quantities": [{"quantity": "the vertical ionisation energy, in eV", "methods_and_checks": ["Single points in PySCF, in a triple-zeta basis with diffuse functions (quadruple zeta for CCSD(T)), on ωB97X-D3(BJ) structures, with a shared spin–orbit shift and, unless the value is vertical, zero-point energy. A member may never have been made. The check that follows covers only the members that are marked as within it. On 58 measured vertical ionisation energies of main-group molecules (all closed-shell, and mostly halides, hydrides and organics), ωB97M-V is off by a mean of 0.14 eV (1.3%), which passes the limit of 3% that was set beforehand, as do its trends."], "members": [{"member": "Si(NH2)4", "ωB97M-V": 9.16, "PBE0-D3(BJ)": 8.71, "r²SCAN-D4": 8.37, "B2GP-PLYP-D3(BJ)": 9.03, "CCSD(T)": 9.32}, {"member": "Si(NH2)(NMe2)3", "ωB97M-V": 7.91, "PBE0-D3(BJ)": 7.42, "r²SCAN-D4": 7.08, "B2GP-PLYP-D3(BJ)": 7.93}, {"member": "Si(NMe2)4", "ωB97M-V": 7.78, "PBE0-D3(BJ)": 7.23, "r²SCAN-D4": 6.87, "B2GP-PLYP-D3(BJ)": 7.41}], "agreement": {"margin": 0.05, "all methods": {"on_each_member's_sign": {"agree": 3, "disagree": 0}, "on_each_pair's_order": {"agree": 3, "disagree": 0}}, "PBE0-D3(BJ) against ωB97M-V": {"on_each_member's_sign": {"agree": 3, "disagree": 0}, "on_each_pair's_order": {"agree": 3, "disagree": 0}, "mean_difference": -0.497, "mean_absolute_difference_as_percent_of_the_mean_size": 6.0, "mean_absolute_difference_in_changes_between_members_as_percent_of_their_mean_size": 7.2}, "r²SCAN-D4 against ωB97M-V": {"on_each_member's_sign": {"agree": 3, "disagree": 0}, "on_each_pair's_order": {"agree": 3, "disagree": 0}, "mean_difference": -0.843, "mean_absolute_difference_as_percent_of_the_mean_size": 10.2, "mean_absolute_difference_in_changes_between_members_as_percent_of_their_mean_size": 8.7}, "B2GP-PLYP-D3(BJ) against ωB97M-V": {"on_each_member's_sign": {"agree": 3, "disagree": 0}, "on_each_pair's_order": {"agree": 3, "disagree": 0}, "mean_difference": -0.16, "mean_absolute_difference_as_percent_of_the_mean_size": 2.1, "mean_absolute_difference_in_changes_between_members_as_percent_of_their_mean_size": 28.3}}}, {"quantity": "the adiabatic ionisation energy, in eV", "methods_and_checks": ["Single points in PySCF, in a triple-zeta basis with diffuse functions (quadruple zeta for CCSD(T)), on ωB97X-D3(BJ) structures, with a shared spin–orbit shift and, unless the value is vertical, zero-point energy. A member may never have been made. Each ion has the lowest form that any start reached. Other isomers weren't searched for, and may lie lower. The check that follows covers only the members that are marked as within it. On 34 measured adiabatic ionisation energies of main-group molecules (mostly small hydrides, halides and alkyls, and none of Ga, In, Sn or Zn), ωB97M-V is off by a mean of 0.16 eV (1.6%), which passes the limit of 3% that was set beforehand, as do its trends."], "members": [{"member": "Si(NH2)4", "ωB97M-V": 8.48, "PBE0-D3(BJ)": 8.21, "r²SCAN-D4": 8.04, "B2GP-PLYP-D3(BJ)": 8.43, "CCSD(T)": 8.61}, {"member": "Si(NH2)(NMe2)3", "ωB97M-V": 7.24, "PBE0-D3(BJ)": 6.93, "r²SCAN-D4": 6.71, "B2GP-PLYP-D3(BJ)": 7.08}, {"member": "Si(NMe2)4", "ωB97M-V": 7.28, "PBE0-D3(BJ)": 6.97, "r²SCAN-D4": 6.76, "B2GP-PLYP-D3(BJ)": 7.11}], "agreement": {"margin": 0.05, "all methods": {"on_each_member's_sign": {"agree": 3, "disagree": 0}, "on_each_pair's_order": {"agree": 2, "disagree": 0, "too_close_to_tell": 1}}, "PBE0-D3(BJ) against ωB97M-V": {"on_each_member's_sign": {"agree": 3, "disagree": 0}, "on_each_pair's_order": {"agree": 2, "disagree": 0, "too_close_to_tell": 1}, "mean_difference": -0.297, "mean_absolute_difference_as_percent_of_the_mean_size": 3.9, "mean_absolute_difference_in_changes_between_members_as_percent_of_their_mean_size": 3.2}, "r²SCAN-D4 against ωB97M-V": {"on_each_member's_sign": {"agree": 3, "disagree": 0}, "on_each_pair's_order": {"agree": 2, "disagree": 0, "too_close_to_tell": 1}, "mean_difference": -0.497, "mean_absolute_difference_as_percent_of_the_mean_size": 6.5, "mean_absolute_difference_in_changes_between_members_as_percent_of_their_mean_size": 7.3}, "B2GP-PLYP-D3(BJ) against ωB97M-V": {"on_each_member's_sign": {"agree": 3, "disagree": 0}, "on_each_pair's_order": {"agree": 2, "disagree": 0, "too_close_to_tell": 1}, "mean_difference": -0.127, "mean_absolute_difference_as_percent_of_the_mean_size": 1.7, "mean_absolute_difference_in_changes_between_members_as_percent_of_their_mean_size": 9.7}}}, {"quantity": "the peak of the total cross section for ionisation by electrons, in Å²", "methods_and_checks": ["The binary-encounter-Bethe (BEB) model, on PySCF's Hartree–Fock orbitals with its threshold moved to DFT's ionisation energy, or on G₀W₀'s levels from ωB97X-D3(BJ). Both have core potentials beyond Ne. On 13 measured peak cross sections of main-group molecules (etchants, CO2 and halides of Si, Ga, Ge and Sn), BEB on Hartree–Fock's levels is off by a mean of 1.54 Å² (20.6%), and it misses the limits that were set beforehand (20% in values, 50% in their differences, and 85% of those with the right sign). On those 13, BEB on G₀W₀'s levels is off by 22.7%, and misses the limits too. On 7 more (alcohols, oxides of nitrogen and C2H2), which are too few to judge, the two are off by 12.5% and 20.6%, or 16.1% and 19.5% with a rough value for SiMe4."], "members": [{"member": "Si(NH2)4", "BEB on Hartree–Fock's levels": 13.3, "BEB on G₀W₀'s levels": 14.5}, {"member": "Si(NH2)(NMe2)3", "BEB on Hartree–Fock's levels": 28.4, "BEB on G₀W₀'s levels": 32.4}, {"member": "Si(NMe2)4", "BEB on Hartree–Fock's levels": 33.5, "BEB on G₀W₀'s levels": 38.3}], "agreement": {"BEB on G₀W₀'s levels against BEB on Hartree–Fock's levels": {"on_each_member's_sign": {"agree": 3, "disagree": 0}, "on_each_pair's_order": {"agree": 3, "disagree": 0}, "mean_difference": 3.33, "mean_absolute_difference_as_percent_of_the_mean_size": 13.3, "mean_absolute_difference_in_changes_between_members_as_percent_of_their_mean_size": 17.8}}}, {"quantity": "the mean static electronic polarisability, in Å³", "methods_and_checks": ["ωB97M-V without its VV10 term, in PySCF, with all electrons in x2c-TZVPPall and diffuse functions. The polarisability is the electronic part alone, from the dipole in small static fields. The check that follows covers only the members that are marked as within it. On 16 measured polarisabilities (of hydrides, halides, three metallocenes and OsO4), ωB97M-V is off by a mean of 0.31 Å³ (3.6%), which passes the limit of 6% that was set beforehand, as do its trends."], "members": [{"member": "Si(NH2)4", "ωB97M-V": 9.05}, {"member": "Si(NH2)(NMe2)3", "ωB97M-V": 20.0}, {"member": "Si(NMe2)4", "ωB97M-V": 23.6}]}]}